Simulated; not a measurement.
{"series": "Responses to fields and strains: Al0.67Sc0.33N with 1 Ca on cation sites and 1 X on cation sites, in a cell of 48 formula units, stress-free", "what_changes": "the element X", "about": "These values are gathered from the members' own records, and the series may have further members that aren't given here. A pair of members is compared in the methods that have both. The methods disagree on it if two put it in opposite orders, each by more than any stated margin, and it's otherwise too close to tell if one is within that margin. Signs are counted likewise. A percentage is null where the mean size is within the margin. Agreement between methods doesn't show that they're right.", "quantities": [{"quantity": "the wurtzite phase's static permittivity along c", "methods_and_checks": ["DFT, for one domain at 0 K, from structures that the learned potential PET-MAD proposed. Each functional has its own relaxations. Against measurements, the static permittivity of stress-free cells in r²SCAN+rVV10 had errors of −35 to +15% (9 values) in AlN and its alloys."], "members": [{"member": "Ti", "r²SCAN+rVV10": 13.45, "r²SCAN": 13.39, "PBEsol": 14.52, "LDA": 14.41, "HSE06": 13.25}, {"member": "Hf", "r²SCAN+rVV10": 13.37, "r²SCAN": 13.34, "PBEsol": 14.44, "LDA": 14.31, "HSE06": 13.2}, {"member": "Si", "r²SCAN+rVV10": 13.03, "r²SCAN": 13.02, "PBEsol": 13.98, "LDA": 13.81, "HSE06": 12.85}], "agreement": {"margin": 0.05, "all methods": {"on_each_member's_sign": {"agree": 3, "disagree": 0}, "on_each_pair's_order": {"agree": 2, "disagree": 0, "too_close_to_tell": 1}}, "r²SCAN against r²SCAN+rVV10": {"on_each_member's_sign": {"agree": 3, "disagree": 0}, "on_each_pair's_order": {"agree": 2, "disagree": 0, "too_close_to_tell": 1}, "mean_difference": -0.0333, "mean_absolute_difference_as_percent_of_the_mean_size": 0.3, "mean_absolute_difference_in_changes_between_members_as_percent_of_their_mean_size": 11.9}, "PBEsol against r²SCAN+rVV10": {"on_each_member's_sign": {"agree": 3, "disagree": 0}, "on_each_pair's_order": {"agree": 3, "disagree": 0}, "mean_difference": 1.03, "mean_absolute_difference_as_percent_of_the_mean_size": 7.8, "mean_absolute_difference_in_changes_between_members_as_percent_of_their_mean_size": 28.6}, "LDA against r²SCAN+rVV10": {"on_each_member's_sign": {"agree": 3, "disagree": 0}, "on_each_pair's_order": {"agree": 3, "disagree": 0}, "mean_difference": 0.893, "mean_absolute_difference_as_percent_of_the_mean_size": 6.7, "mean_absolute_difference_in_changes_between_members_as_percent_of_their_mean_size": 42.9}, "HSE06 against r²SCAN+rVV10": {"on_each_member's_sign": {"agree": 3, "disagree": 0}, "on_each_pair's_order": {"agree": 2, "disagree": 0, "too_close_to_tell": 1}, "mean_difference": -0.183, "mean_absolute_difference_as_percent_of_the_mean_size": 1.4, "mean_absolute_difference_in_changes_between_members_as_percent_of_their_mean_size": 7.1}}}, {"quantity": "the wurtzite phase's e33, in C/m²", "methods_and_checks": ["DFT, for one domain at 0 K, from structures that the learned potential PET-MAD proposed. Each functional has its own relaxations. Against measurements, the constants e of stress-free cells in r²SCAN+rVV10 had errors of −13 to +24% (14 values) in AlN and its alloys."], "members": [{"member": "Ti", "r²SCAN+rVV10": 2.63, "r²SCAN": 2.51, "PBEsol": 2.8, "LDA": 2.99, "HSE06": 2.62}, {"member": "Hf", "r²SCAN+rVV10": 2.59, "r²SCAN": 2.47, "PBEsol": 2.77, "LDA": 2.95, "HSE06": 2.58}, {"member": "Si", "r²SCAN+rVV10": 2.52, "r²SCAN": 2.43, "PBEsol": 2.65, "LDA": 2.8, "HSE06": 2.52}], "agreement": {"margin": 0.015, "all methods": {"on_each_member's_sign": {"agree": 3, "disagree": 0}, "on_each_pair's_order": {"agree": 3, "disagree": 0}}, "r²SCAN against r²SCAN+rVV10": {"on_each_member's_sign": {"agree": 3, "disagree": 0}, "on_each_pair's_order": {"agree": 3, "disagree": 0}, "mean_difference": -0.11, "mean_absolute_difference_as_percent_of_the_mean_size": 4.3, "mean_absolute_difference_in_changes_between_members_as_percent_of_their_mean_size": 27.3}, "PBEsol against r²SCAN+rVV10": {"on_each_member's_sign": {"agree": 3, "disagree": 0}, "on_each_pair's_order": {"agree": 3, "disagree": 0}, "mean_difference": 0.16, "mean_absolute_difference_as_percent_of_the_mean_size": 6.2, "mean_absolute_difference_in_changes_between_members_as_percent_of_their_mean_size": 45.5}, "LDA against r²SCAN+rVV10": {"on_each_member's_sign": {"agree": 3, "disagree": 0}, "on_each_pair's_order": {"agree": 3, "disagree": 0}, "mean_difference": 0.333, "mean_absolute_difference_as_percent_of_the_mean_size": 12.9, "mean_absolute_difference_in_changes_between_members_as_percent_of_their_mean_size": 72.7}, "HSE06 against r²SCAN+rVV10": {"on_each_member's_sign": {"agree": 3, "disagree": 0}, "on_each_pair's_order": {"agree": 3, "disagree": 0}, "mean_difference": -0.00667, "mean_absolute_difference_as_percent_of_the_mean_size": 0.3, "mean_absolute_difference_in_changes_between_members_as_percent_of_their_mean_size": 9.1}}}, {"quantity": "the wurtzite phase's d33 with its plane clamped, in pm/V", "methods_and_checks": ["DFT, for one domain at 0 K, from structures that the learned potential PET-MAD proposed. Each functional has its own relaxations. Against measurements, the constants d of stress-free cells in r²SCAN+rVV10 had errors of −22 to +28% (9 values) in AlN and its alloys."], "members": [{"member": "Ti", "r²SCAN+rVV10": 13.38, "r²SCAN": 12.52, "PBEsol": 16.19, "LDA": 17.16, "HSE06": 13.38}, {"member": "Hf", "r²SCAN+rVV10": 13.03, "r²SCAN": 12.22, "PBEsol": 15.91, "LDA": 16.81, "HSE06": 13.08}, {"member": "Si", "r²SCAN+rVV10": 12.17, "r²SCAN": 11.56, "PBEsol": 14.28, "LDA": 14.9, "HSE06": 12.22}], "agreement": {"margin": 0.05, "all methods": {"on_each_member's_sign": {"agree": 3, "disagree": 0}, "on_each_pair's_order": {"agree": 3, "disagree": 0}}, "r²SCAN against r²SCAN+rVV10": {"on_each_member's_sign": {"agree": 3, "disagree": 0}, "on_each_pair's_order": {"agree": 3, "disagree": 0}, "mean_difference": -0.76, "mean_absolute_difference_as_percent_of_the_mean_size": 5.9, "mean_absolute_difference_in_changes_between_members_as_percent_of_their_mean_size": 20.7}, "PBEsol against r²SCAN+rVV10": {"on_each_member's_sign": {"agree": 3, "disagree": 0}, "on_each_pair's_order": {"agree": 3, "disagree": 0}, "mean_difference": 2.6, "mean_absolute_difference_as_percent_of_the_mean_size": 20.2, "mean_absolute_difference_in_changes_between_members_as_percent_of_their_mean_size": 63.6}, "LDA against r²SCAN+rVV10": {"on_each_member's_sign": {"agree": 3, "disagree": 0}, "on_each_pair's_order": {"agree": 3, "disagree": 0}, "mean_difference": 3.43, "mean_absolute_difference_as_percent_of_the_mean_size": 26.7, "mean_absolute_difference_in_changes_between_members_as_percent_of_their_mean_size": 86.8}, "HSE06 against r²SCAN+rVV10": {"on_each_member's_sign": {"agree": 3, "disagree": 0}, "on_each_pair's_order": {"agree": 3, "disagree": 0}, "mean_difference": 0.0333, "mean_absolute_difference_as_percent_of_the_mean_size": 0.3, "mean_absolute_difference_in_changes_between_members_as_percent_of_their_mean_size": 4.1}}}, {"quantity": "the wurtzite phase's thickness coupling kt², in %", "methods_and_checks": ["DFT, for one domain at 0 K, from structures that the learned potential PET-MAD proposed. Each functional has its own relaxations. Against measurements, the coupling of stress-free cells in r²SCAN+rVV10 had errors of −4 to +94% (7 values) in AlN and its alloys."], "members": [{"member": "Ti", "r²SCAN+rVV10": 22.8, "r²SCAN": 20.9, "PBEsol": 26.1, "LDA": 28.7, "HSE06": 23.0}, {"member": "Hf", "r²SCAN+rVV10": 22.2, "r²SCAN": 20.4, "PBEsol": 25.6, "LDA": 28.1, "HSE06": 22.4}, {"member": "Si", "r²SCAN+rVV10": 21.0, "r²SCAN": 19.6, "PBEsol": 23.4, "LDA": 25.5, "HSE06": 21.3}], "agreement": {"margin": 0.15, "all methods": {"on_each_member's_sign": {"agree": 3, "disagree": 0}, "on_each_pair's_order": {"agree": 3, "disagree": 0}}, "r²SCAN against r²SCAN+rVV10": {"on_each_member's_sign": {"agree": 3, "disagree": 0}, "on_each_pair's_order": {"agree": 3, "disagree": 0}, "mean_difference": -1.7, "mean_absolute_difference_as_percent_of_the_mean_size": 7.7, "mean_absolute_difference_in_changes_between_members_as_percent_of_their_mean_size": 27.8}, "PBEsol against r²SCAN+rVV10": {"on_each_member's_sign": {"agree": 3, "disagree": 0}, "on_each_pair's_order": {"agree": 3, "disagree": 0}, "mean_difference": 3.03, "mean_absolute_difference_as_percent_of_the_mean_size": 13.8, "mean_absolute_difference_in_changes_between_members_as_percent_of_their_mean_size": 55.6}, "LDA against r²SCAN+rVV10": {"on_each_member's_sign": {"agree": 3, "disagree": 0}, "on_each_pair's_order": {"agree": 3, "disagree": 0}, "mean_difference": 5.43, "mean_absolute_difference_as_percent_of_the_mean_size": 24.7, "mean_absolute_difference_in_changes_between_members_as_percent_of_their_mean_size": 77.8}, "HSE06 against r²SCAN+rVV10": {"on_each_member's_sign": {"agree": 3, "disagree": 0}, "on_each_pair's_order": {"agree": 3, "disagree": 0}, "mean_difference": 0.233, "mean_absolute_difference_as_percent_of_the_mean_size": 1.1, "mean_absolute_difference_in_changes_between_members_as_percent_of_their_mean_size": 5.6}}}, {"quantity": "the wurtzite phase's C33, in GPa", "methods_and_checks": ["DFT, for one domain at 0 K, from structures that the learned potential PET-MAD proposed. Each functional has its own relaxations. Against measurements, the stiffness of stress-free cells in r²SCAN+rVV10 had errors of −16 to +14% (19 values) in AlN and its alloys."], "members": [{"member": "Ti", "r²SCAN+rVV10": 196.0, "r²SCAN": 200.0, "PBEsol": 173.0, "LDA": 174.0, "HSE06": 196.0}, {"member": "Hf", "r²SCAN+rVV10": 198.0, "r²SCAN": 202.0, "PBEsol": 174.0, "LDA": 176.0, "HSE06": 198.0}, {"member": "Si", "r²SCAN+rVV10": 207.0, "r²SCAN": 210.0, "PBEsol": 185.0, "LDA": 188.0, "HSE06": 206.0}], "agreement": {"margin": 1.5, "all methods": {"on_each_member's_sign": {"agree": 3, "disagree": 0}, "on_each_pair's_order": {"agree": 2, "disagree": 0, "too_close_to_tell": 1}}, "r²SCAN against r²SCAN+rVV10": {"on_each_member's_sign": {"agree": 3, "disagree": 0}, "on_each_pair's_order": {"agree": 3, "disagree": 0}, "mean_difference": 3.67, "mean_absolute_difference_as_percent_of_the_mean_size": 1.8, "mean_absolute_difference_in_changes_between_members_as_percent_of_their_mean_size": 9.1}, "PBEsol against r²SCAN+rVV10": {"on_each_member's_sign": {"agree": 3, "disagree": 0}, "on_each_pair's_order": {"agree": 2, "disagree": 0, "too_close_to_tell": 1}, "mean_difference": -23.0, "mean_absolute_difference_as_percent_of_the_mean_size": 11.5, "mean_absolute_difference_in_changes_between_members_as_percent_of_their_mean_size": 18.2}, "LDA against r²SCAN+rVV10": {"on_each_member's_sign": {"agree": 3, "disagree": 0}, "on_each_pair's_order": {"agree": 3, "disagree": 0}, "mean_difference": -21.0, "mean_absolute_difference_as_percent_of_the_mean_size": 10.5, "mean_absolute_difference_in_changes_between_members_as_percent_of_their_mean_size": 27.3}, "HSE06 against r²SCAN+rVV10": {"on_each_member's_sign": {"agree": 3, "disagree": 0}, "on_each_pair's_order": {"agree": 3, "disagree": 0}, "mean_difference": -0.333, "mean_absolute_difference_as_percent_of_the_mean_size": 0.2, "mean_absolute_difference_in_changes_between_members_as_percent_of_their_mean_size": 9.1}}}]}